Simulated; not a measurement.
{"step": "Ir(PF3)* → Ir* + PF3*", "face": "IrSi(011)", "about": "Part of a network of reactions for the thermal atomic layer deposition of IrSi on itself. The slab was cut from the crystal at rev-vdW-DF2's lattice (a = 5.556, b = 3.295, c = 6.265 Å), and is 7.4 Å thick, with its lowest 50% of atoms held and Si outermost. In rev-vdW-DF2 it had the lowest surface energy, by only 1 to 3%, of 38 endings of 9 low-index faces that aren't polar, each in its smallest cell, at chemical potentials midway between those of the film's equilibria with its two neighbouring solids. In rev-vdW-DF2's tests of this slab with Cl, CO and an adatom, a finer k-mesh than the energies' moved an energy of adsorption by up to 0.03 eV (1.6%), and more held layers by 0.07 eV (4.1%), where the percentages are of those energies' mean size.", "method": "Plane-wave PAW DFT in our DFT code. rev-vdW-DF2 made the structures and vibrations, from starts that learned potentials proposed, and r²SCAN+rVV10, optB88-vdW and RPBE are single points on those structures. optB88-vdW is close kin to rev-vdW-DF2, so their agreement shows little, and RPBE has no dispersion, so it binds large fragments too weakly. A star marks what is adsorbed. Each fragment is alone in its cell on a clean face, where a film that grows is crowded and rough. Energies are electronic, with no zero-point energy unless they say so. The slab is Ir48Si48, with its lowest 48 atoms held, in a cell of 1.57 nm² by 25 Å, with a dipole correction. Its k-mesh is 2×2 shifted for structures and 2×2 shifted for energies, which are extrapolated from a Gaussian smearing of 0.2 eV. Each energy had a search for lower electronic states. rev-vdW-DF2's also tested for a magnet, and the other methods have spin only where it found one. Wavenumbers are with the slab held still, so by the reduced mass the stretch of a bond to one of its atoms is too low, by up to about half where that atom is much the lighter. Reactants and products are each at their lowest found, and apart, from runs that aren't among those timed here. Atoms count as bonded within 1.22 times the sum of their covalent radii plus 0.1 Å, and hollows of different stacking aren't told apart.", "search": "The learned potential PET-MAD began 18 scans and 40 guesses with the bonds half made, and refined the lowest, which it also tried at 24 other places. Another learned potential climbed from 32 copies of the lowest tops. DFT tried 2 of the lowest paths, and a lower one may exist. Moves between sites and conformers are taken to be faster than the step. One calculator jumped between all these structures, which is the likely cause of any warning on its trajectory's energy.", "known_errors": ["Against 15 barriers of small molecules on Ru, Rh, Ir and NiAl, derived from measurements (three are those of functionals that match molecular beams, one of them RPBE), the mean absolute error was 0.41 eV (46% of the mean size) in rev-vdW-DF2, 0.50 (55%) in r²SCAN+rVV10, 0.35 (39%) in optB88-vdW and 0.16 (18%) in RPBE. On average rev-vdW-DF2 put the 7 from the gas 0.56 eV (77%) too low, the 5 splittings on the surface 0.29 eV (31%) too low and the 3 recombinations 0.28 eV (22%) too high. In rev-vdW-DF2, 29 differences between them of over 0.2 eV (0.87 on average) were 58% off, and 86% had the right sign. So rev-vdW-DF2 missed our pass mark (0.2 eV and 25%, with differences under 50% off and 85% right in sign). RPBE met it. Trends between faces are barely tested. No measured case had a halogen, a precursor or a large ligand, or was on Mo or a silicide.", "In all 26 whole reactions that were checked against tabulated enthalpies (of metal halides, carbonyls and RuO₄), all four methods put the way from the gaseous precursor to the film too far uphill, by a mean 1.6 to 1.9 eV a molecule (47% to 57% of the mean size). Their spread doesn't show this error, and how it's shared among the steps is unknown.", "A random 162 steps were searched again on PET-MAD alone, about three times as hard and from another seed. In rev-vdW-DF2 its top was over 0.1 eV lower (about 14% of a typical barrier) in 24, and that much higher in 11. Only 10 of the lower ones were converged saddles that lead to the products, and those were at most 0.5 eV lower.", "As a test of the program alone, VASP made r²SCAN+rVV10 single points on the same structures for 1099 steps of smaller fragments without spin. Its barriers differed from our DFT code's by a mean 0.004 eV (0.6% of their mean size), and by at most 0.03."], "outcome": "The top is a saddle that was converged on DFT's forces, with a negative curvature along its mode. DFT relaxations from its two sides gave the structures before and after it. Those could stop at 0.05 eV/Å, so either may be a shelf and no true minimum.", "top_above_the_reactants_eV": {"rev-vdW-DF2": 1.81, "r²SCAN+rVV10": 1.99, "optB88-vdW": 1.79, "RPBE": 2.06, "range": "0.27 eV, 14% of their mean size (0.20 eV without RPBE)"}, "reaction_energy_eV": {"rev-vdW-DF2": 0.9, "r²SCAN+rVV10": 1.0, "optB88-vdW": 0.87, "RPBE": 1.01, "range": "0.14 eV, 15% of their mean size (0.13 eV without RPBE)", "signs": "agree"}, "rates": {"about": "By transition-state theory, at kT/h over the highest in free energy of the top and the two sides, with no tunnelling, diffusion or count of equivalent paths. Where two fragments meet, a constant is per site, and is to be multiplied by both coverages. The adsorbate's atoms vibrate harmonically on a rigid slab, with imaginary modes and those under 50 cm⁻¹ raised to that, which understates the entropy of what is loosely bound.", "°C": [200, 300, 400], "forward": {"rev-vdW-DF2_zero_point_change_to_the_top_eV": -0.03, "rev-vdW-DF2_prefactor_over_the_top_at_300_°C_per_s": "1.6e+12", "log10_rate_constant_per_s": {"rev-vdW-DF2": [-6.7, -3.4, -1.0], "r²SCAN+rVV10": [-8.6, -5.0, -2.4], "optB88-vdW": [-6.5, -3.2, -0.9], "RPBE": [-9.4, -5.6, -2.9], "range": [2.9, 2.4, 2.0], "range_without_RPBE": [2.1, 1.8, 1.5]}}, "backward": {"rev-vdW-DF2_zero_point_change_to_the_top_eV": -0.03, "rev-vdW-DF2_prefactor_over_the_top_at_300_°C_per_s": "2.0e+12", "log10_rate_constant_per_s": {"rev-vdW-DF2": [3.0, 4.6, 5.8], "r²SCAN+rVV10": [2.0, 3.8, 5.1], "optB88-vdW": [2.9, 4.5, 5.7], "RPBE": [1.4, 3.3, 4.7], "range": [1.6, 1.3, 1.1], "range_without_RPBE": [1.0, 0.8, 0.7]}}}, "in_rev-vdW-DF2": {"apart": {"Ir(PF3)*": "Ir to 4 Ir and 2 Si", "Ir*": "Ir to 4 Ir and 2 Si", "PF3*": "P to 1 Ir"}, "along_the_path": {"before": {"eV_against_the_top_on_the_structures_mesh": -1.77, "parting_Ir1–P3_Å": 2.17, "bonded": "Ir to 4 Ir and 2 Si"}, "top": {"eV_against_the_top_on_the_structures_mesh": 0.0, "parting_Ir1–P3_Å": 3.67, "bonded": "Ir to 4 Ir and 2 Si; P to 2 Ir"}, "after": {"eV_against_the_top_on_the_structures_mesh": -0.88, "parting_Ir1–P3_Å": 5.07, "bonded": "Ir to 4 Ir and 2 Si; P to 1 Ir"}}, "at_the_top": {"bonds_to_the_slab_Å": {"Ir1–Si(s)": [2.25, 2.36], "Ir1–Ir(s)": [2.57, 2.67, 2.77, 2.82], "P3–Ir(s)": [2.5, 2.51]}, "own_bonds_Å": {"F2–P3": 1.64, "P3–F4": 1.6, "P3–F5": 1.61}, "bader_charge_e": -0.93, "bader_charges_e": {"Ir1": -0.79, "F2": -0.79, "P3": 2.24, "F4": -0.79, "F5": -0.8}, "work_function_eV": {"clean": 4.95, "with_it": 5.09}, "d_band_centre_of_the_bonded_atoms_when_clean_eV": -2.12, "largest_move_of_a_slab_atom_Å": 0.61, "wavenumbers_cm-1": "57i 57 74 125 130 137 155 166 190 311 361 469 627 730 754", "structure_Å": "Ir1 0.00 0.00 0.72; F2 1.52 1.75 2.30; P3 1.64 3.18 1.51; F4 2.95 3.54 2.35; F5 0.58 3.92 2.47; Si(s) 0.23 0.02 -1.63; Ir(s) 0.85 -2.27 -0.73; Ir(s) 0.49 2.30 -0.54; Ir(s) 2.46 0.34 -0.50; Ir(s) -1.75 -1.33 -0.61; Si(s) -1.88 1.23 0.49; Ir(s) 2.02 4.71 -0.44"}}, "run_times": ["a search for a fragment's poses with the learned potential PET-MAD (101 atoms): 680 s on 16 vCPUs (Intel Xeon).", "a search for a step's saddles with the learned potential PET-MAD (101 atoms): 1,527 s on 16 vCPUs (AMD EPYC).", "rev-vdW-DF2 search for a saddle and its ends in our DFT code, with the learned potential PET-MAD choosing the steps (101 atoms): 981 s on 16 vCPUs (AMD EPYC).", "rev-vdW-DF2 relaxation of a slab in our DFT code (96 atoms): 55 s on 16 vCPUs (AMD EPYC).", "rev-vdW-DF2 single point on a slab in our DFT code, with a search for lower electronic states, 3 runs (96 to 101 atoms): 29 to 314 s each on 16 vCPUs (AMD EPYC).", "r²SCAN+rVV10 single point on a slab in our DFT code, with a search for lower electronic states, 2 runs (96 to 101 atoms): 116 to 223 s each on 16 vCPUs (AMD EPYC).", "optB88-vdW single point on a slab in our DFT code, with a search for lower electronic states, 2 runs (96 to 101 atoms): 31 to 39 s each on 16 vCPUs (AMD EPYC).", "RPBE single point on a slab in our DFT code, with a search for lower electronic states, 2 runs (96 to 101 atoms): 21 to 68 s each on 16 vCPUs (AMD EPYC, Intel Xeon).", "searches for saddles and their ends with a learned potential, and not DFT (101 atoms): 32 s on one shared H100.", "rev-vdW-DF2 force constants of an adsorbate by finite differences in our DFT code (101 atoms): 878 s on 16 vCPUs (Intel Xeon)."]}